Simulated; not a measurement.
{"title": "Ni dissolved in NbSi₂", "series": ["Guests in NbSi₂, between the sites", "Guests in NbSi₂, on the Nb site", "Guests in NbSi₂, on the Si site", "Ni in silicides, between the sites", "Ni in silicides, on a metal's site", "Ni in silicides, on a non-metal's site"], "method": "Plane-wave PAW DFT in our DFT code, in a neutral periodic cell of the ideal crystal, of fixed size, at 0 K, with no zero-point energy or spin–orbit coupling. The learned potential PET-OMat-S 1.0 proposed starting structures, and gives none of the values. r²SCAN relaxed them with quicker settings: a 2×2×2 k-mesh, a smearing of 0.2 eV, coarser grids, larger cores for a host's late metals, and plane waves that fade out around 390 eV. r²SCAN's energies are single points at those structures, on a 5×5×5 mesh (interpolated from a coarser one) with that cutoff at 510 eV and a search for lower electronic and magnetic states, and are extrapolated from a smearing of 0.1 eV to none. PBEsol, RPBE and optB86b-vdW gave single points on the coarse mesh, with spin only where r²SCAN has moments and with those structures stretched to each one's own lattice, and take r²SCAN's correction for the mesh.", "definitions": "A solution energy is that of putting one guest atom in the crystal, and is positive where that costs energy. The guest comes from face-centred cubic Ni, whose atoms' moments, in μB, are 0.7 in r²SCAN, 0.6 in PBEsol, 0.7 in RPBE and 0.6 in optB86b-vdW. A removed host atom goes to a reservoir at either of two limits. Each is where the host meets that pure element (body-centred cubic Nb; diamond-cubic Si) or, if that comes first, where the other element's vacancies cost nothing. Each method has its own limits, which are named as in r²SCAN. These are outer bounds, which ignore antisites, the host's other compounds and any that the guest would form. A relaxation volume is by how much the defect would swell the crystal at a fixed shape (which the bulk modulus also assumes), from the cell's pressure. The strain energy is roughly what that swelling would take off the solution energy, and hasn't been taken off. A route's highest saddle includes the making of any vacancy, and so is its activation energy in equilibrium, along its easiest direction. Routes and sites that aren't listed aren't compared, and may be lower.", "known_errors": "These solution energies haven't been checked against measurements. Interstitials' barriers in compounds haven't been checked against measurements. In compounds, activation energies were on average 51% off the measured ones, and 9 of 10 were too high. That misses our mark for the values. In tests, a final mesh 1.6 times as dense moved 9 solution energies by 0.03 eV on average (0.9% of their size, and 0.06 eV at most). Cells of twice the size moved 15 solution energies by 0.05 eV on average (1.4% of their size, and 0.19 eV at most). VASP in our DFT code's place moved 9 solution energies by 0.01 eV on average (0.3% of their size, and 0.03 eV at most).", "doubts": ["Some of these results are doubtful; see the notes after them."], "host": {"name": "NbSi₂", "structure": "CrSi₂ type", "space_group": "P6_222 (180)", "r²SCAN lattice constants, Å": [4.795, 4.795, 6.582], "r²SCAN bulk modulus, GPa": 185, "supercell": "162 sites, at least 13.16 Å from their images", "formation energy, eV per atom": {"r²SCAN": -0.53, "PBEsol": -0.66, "RPBE": -0.53, "optB86b-vdW": -0.53}, "r²SCAN mean Bader charges, e": {"Nb": 0.9, "Si": -0.45}, "r²SCAN chemical potentials, in eV from the pure elements'": {"Nb-rich": {"Nb": 0.0, "Si": -0.8}, "Si-rich": {"Nb": -1.6, "Si": 0.0}}}, "sites": {"on the Nb site": {"solution energy, eV": {"against pure Nb": {"r²SCAN": 2.66, "PBEsol": 2.32, "RPBE": 2.25, "optB86b-vdW": 2.32}, "Nb-rich": {"r²SCAN": 2.66, "PBEsol": 2.32, "RPBE": 2.25, "optB86b-vdW": 2.32}, "Si-rich": {"r²SCAN": 1.05, "PBEsol": 0.34, "RPBE": 0.67, "optB86b-vdW": 0.72}}, "agreement": "r²SCAN, PBEsol, RPBE and optB86b-vdW put its value against pure Nb from 2.25 to 2.66 eV, a spread of 15% of r²SCAN's value.", "in r²SCAN": {"guest's nearest atoms' distances, Å": {"Si": [2.55, 2.55, 2.56, 2.56, 2.71, 2.71, 2.72, 2.72, 2.9, 2.9], "Nb": [3.24, 3.24, 3.25, 3.25]}, "guest's Bader charge, e": -0.06, "guest's Bader volume, Å³": 12.4, "guest's moment, μB": 0.0, "relaxation volume, Å³": -5.7, "those distances in the perfect crystal, Å": {"Si": [2.61, 2.61, 2.61, 2.61, 2.74, 2.74, 2.74, 2.74, 2.84, 2.84], "Nb": [3.25, 3.25, 3.25, 3.25]}, "guest's distance from the site, Å": 0.01, "largest move of a host atom, Å": 0.09, "strain energy of the fixed cell, eV": 0.01, "atoms around the guest (x y z from it, Å)": "Si -1.17 0.64 -2.17; Si 1.18 -0.64 -2.17; Si -1.17 -0.64 2.18; Si 1.18 0.64 2.18; Si -2.37 1.32 0.02; Si -2.37 -1.32 -0.01; Si 2.38 -1.32 0.02; Si 2.38 1.32 -0.01; Si 0.01 2.90 0.01; Si 0.01 -2.90 0.01; Nb -1.19 -2.07 -2.19; Nb 1.20 2.07 -2.19; Nb -1.19 2.07 2.20; Nb 1.20 -2.07 2.20"}}, "on the Si site": {"solution energy, eV": {"against pure Si": {"r²SCAN": 1.0, "PBEsol": 1.08, "RPBE": 0.83, "optB86b-vdW": 0.87}, "Nb-rich": {"r²SCAN": 0.19, "PBEsol": 0.09, "RPBE": 0.04, "optB86b-vdW": 0.07}, "Si-rich": {"r²SCAN": 1.0, "PBEsol": 1.08, "RPBE": 0.83, "optB86b-vdW": 0.87}}, "agreement": "r²SCAN, PBEsol, RPBE and optB86b-vdW put its value against pure Si from 0.83 to 1.08 eV, a spread of 25% of r²SCAN's value.", "in r²SCAN": {"guest's nearest atoms' distances, Å": {"Si": [2.45, 2.45, 2.5, 2.65, 2.66, 3.17, 3.17], "Nb": [2.66, 2.66, 2.79, 2.79, 2.85]}, "guest's Bader charge, e": -0.43, "guest's Bader volume, Å³": 12.5, "guest's moment, μB": 0.0, "relaxation volume, Å³": 0.1, "those distances in the perfect crystal, Å": {"Si": [2.56, 2.56, 2.63, 2.84, 2.84, 3.16, 3.16], "Nb": [2.61, 2.61, 2.74, 2.74, 2.84]}, "guest's distance from the site, Å": 0.03, "largest move of a host atom, Å": 0.17, "strain energy of the fixed cell, eV": 0.0, "atoms around the guest (x y z from it, Å)": "Si -1.11 0.61 2.10; Si -0.02 -1.27 -2.09; Si -2.17 -1.25 0.00; Si 0.08 2.65 0.03; Si 2.34 -1.26 -0.03; Nb 0.02 1.42 -2.25; Nb 1.24 -0.69 2.25; Nb -2.40 1.42 -0.01; Nb 0.03 -2.79 0.01; Nb 2.47 1.42 0.00; Si -1.16 -1.98 2.18; Si -2.29 -0.02 -2.18; Si 2.45 0.00 -2.19; Si 1.23 2.13 2.19"}}, "added, as an interstitial": {"solution energy, eV": {"r²SCAN": 0.84, "PBEsol": 0.92, "RPBE": 0.96, "optB86b-vdW": 0.84}, "agreement": "r²SCAN, PBEsol, RPBE and optB86b-vdW put it from 0.84 to 0.96 eV, a spread of 14% of r²SCAN's value.", "in r²SCAN": {"form": "The guest lies off the sites, 1.71 Å from the nearest.", "guest's nearest atoms' distances, Å": {"Si": [2.08, 2.08, 2.08, 2.08], "Nb": [2.67, 2.67, 2.67, 2.67]}, "guest's Bader charge, e": -2.09, "guest's Bader volume, Å³": 15.1, "guest's moment, μB": 0.0, "relaxation volume, Å³": 15.4, "atoms around the guest (x y z from it, Å)": "Si 1.33 -0.93 -1.30; Si -1.33 -0.93 1.30; Si -1.33 0.93 -1.30; Si 1.33 0.93 1.30; Nb -1.19 2.11 1.12; Nb 1.19 -2.11 1.12; Nb 1.19 2.11 -1.12; Nb -1.20 -2.11 -1.12", "strain energy of the fixed cell, eV": 0.06}}}, "compared": {"Nb-rich": {"lowest of these sites": {"r²SCAN": "Si site", "PBEsol": "Si site", "RPBE": "Si site", "optB86b-vdW": "Si site"}, "each route's highest saddle over the guest on its lowest site, eV": {"as an interstitial": {"r²SCAN": 2.89, "PBEsol": 2.99, "RPBE": 2.94, "optB86b-vdW": 2.9}, "by Nb vacancies": {"r²SCAN": 10.76, "PBEsol": 10.52, "RPBE": 9.98, "optB86b-vdW": 10.13}, "by Si vacancies": {"r²SCAN": 2.36, "PBEsol": 2.63, "RPBE": 2.22, "optB86b-vdW": 2.42}}, "lowest of these routes": {"r²SCAN": "by Si vacancies", "PBEsol": "by Si vacancies", "RPBE": "by Si vacancies", "optB86b-vdW": "by Si vacancies"}}, "Si-rich": {"lowest of these sites": {"r²SCAN": "interstitial", "PBEsol": "Nb site", "RPBE": "Nb site", "optB86b-vdW": "Nb site"}, "each route's highest saddle over the guest on its lowest site, eV": {"as an interstitial": {"r²SCAN": 2.24, "PBEsol": 2.74, "RPBE": 2.31, "optB86b-vdW": 2.25}, "by Nb vacancies": {"r²SCAN": 6.9, "PBEsol": 6.31, "RPBE": 6.19, "optB86b-vdW": 6.29}, "by Si vacancies": {"r²SCAN": 3.31, "PBEsol": 4.35, "RPBE": 3.18, "optB86b-vdW": 3.37}}, "lowest of these routes": {"r²SCAN": "as an interstitial", "PBEsol": "as an interstitial", "RPBE": "as an interstitial", "optB86b-vdW": "as an interstitial"}}}, "notes_on_the_results": {"doubts": ["The route by Nb vacancies has doubts, which its own record lists."]}, "run_times": ["r²SCAN relaxation of the perfect supercell, in our DFT code (162 atoms): 75 s on 16 vCPUs (AMD EPYC).", "r²SCAN single points at the full cutoff, on the fine mesh with a search for lower electronic states, and on the coarse mesh, in our DFT code, 7 runs (162 to 163 atoms): 41 to 46 s each on one H100.", "single points in PBEsol, RPBE, optB86b-vdW, in our DFT code, 4 runs (162 to 163 atoms): 11 to 34 s each on one H100.", "relaxations of a reference crystal or molecule in each functional, in our DFT code, 8 runs (1 to 9 atoms): 6 to 70 s each on 8 vCPUs (AMD EPYC, AMD EPYC 9755).", "a search for single sites' forms with the learned potential PET-OMat-S 1.0, which only proposes structures, 2 runs (162 atoms): 68 to 92 s each on 4 vCPUs (AMD EPYC).", "r²SCAN relaxations of one site, in our DFT code, 2 runs (162 atoms): 386 to 487 s each on 8 vCPUs (AMD EPYC 9755).", "a search for forms and paths with the learned potential PET-OMat-S 1.0, which only proposes structures (163 atoms): 945 s on 8 vCPUs (AMD EPYC).", "a stretch of the search for the lowest path, which is many r²SCAN relaxations and elastic bands, in our DFT code (163 atoms): 135 s on one H100."]}